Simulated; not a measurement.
{"formula": "ZrCoPtIn", "space_group": "F-43m", "property": "magnetocrystalline anisotropy and orbital moments", "method": {"name": "r²SCAN with spin–orbit coupling, in the projected form, by second variation, summed by tetrahedra", "program": "dft", "known_error": "On 20 ferromagnetic metals in our tests, given their measured structures and orders, it had the measured easy direction for 16 and the anisotropy constant within a factor of two for 10, but another order can reverse its sign. r²SCAN has no unique form for spins that can tilt. On 60 random magnets with small cells, in the DFT code but with smearing, older PAW data and coarser k-meshes, the spin–orbit part in its multicollinear form, which we trust less, differed from the projected form's by a median of 21%, and had the other sign for 6. In the projected form, second variation came within 10% of self-consistent runs for 56 of the 58 of those that had both."}, "notes": ["These values belong to the calculated collinear order, which may well not be the real one, and another order would have others.", "With so heavy an element, second variation can be a third off a self-consistent result.", "The anisotropy is for 0 K, and includes the dipolar energy. We haven't tested the orbital moments against measurements.", "The remaining notes are on the crystal's structure and ground state.", "r²SCAN puts the magnetic metals Cr, Fe and Co too low in energy beside many of their compounds, so one that has been made can seem unstable, most of all where that element is among its competing phases.", "r²SCAN can give a metal moments that are too large, or that the real one lacks, and can choose the wrong order."], "caution": "The crystal's structure or ground state is in some doubt; see the notes after the results.", "structure": {"cell": {"a": 6.487}, "sites": [["Zr", "4a", 0, 0, 0], ["Co", "4c", 0.25, 0.25, 0.25], ["Pt", "4d", 0.75, 0.75, 0.75], ["In", "4b", 0.5, 0.5, 0.5]], "relaxed_in": "r²SCAN", "starting_structure": "a calculated one from the Open Quantum Materials Database"}, "values": {"anisotropy_constant_MJ_per_m3": 1.08, "anisotropy_energy_meV_per_magnetic_atom": 0.46, "easy_axis": "c", "direction_is_clear_of_the_k_point_error": true, "orbital_moments_μB": {"spins along c": {"Co": 0.051, "Pt": 0.021}, "spins along a": {"Co": 0.051, "Pt": -0.001}}}, "ground_state": {"method": "r²SCAN", "program": "dft", "energy_above_hull_meV_per_atom": 37, "magnetic_order": "antiferromagnetic", "kind_of_order_is_decided_in_this_method": false}, "notes_on_the_results": {"notes": ["In the calculated order, spins are opposed in 2/3 of the Co–Co pairs at 4.59 Å and in none at 6.49 Å. The real crystal's pattern can be another.", "Spin–orbit coupling is added to the collinear state by second variation. In r²SCAN the spin moments within atomic spheres are Co ±1.80, Pt ±0.03 μB.", "The easy axis is c. Spins at right angles to it, along a, cost 0.46 meV per magnetic atom more, so K = 1.08 MJ/m³, to within about 0.03 from the k-points and how they are summed. The order has less symmetry than the crystal, and this is for the domain whose spins are reversed by the shortest step along [011] and kept by that along [110].", "In meV per magnetic atom, the energy along a less that along c is made of +0.46 from spin–orbit coupling in second variation with smearing, +0.01 from removing the smearing and −0.01 from the dipolar fields between the atoms (without a sample's shape). Half the change in each element's spin–orbit energy is Zr −0.03, Co −0.03, Pt +0.53, In +0.00. That splits what two elements cause together equally between them, and would add up to the first part if second order were exact.", "Orbital moments are means over a site's atoms, projected on orthogonalised (Löwdin) atomic orbitals, in second variation, and positive where parallel to the atom's spin.", "The dipolar part is summed over the spin density of the run without spin–orbit coupling. It leaves out each atom's field on itself, taking an atom to be all the points that lie nearest to it.", "In its projected form, r²SCAN sees the spin density only along the direction that is being tested, so a tilt of the spins away from that direction has no exchange field.", "The finest k-mesh has 2,048 points. The directions' energies are summed on it by tetrahedra, which have no smearing but converge more slowly with the k-mesh. The density, the spin and orbital moments and the elements' shares have a Gaussian smearing of 0.1 eV. The PAW data and the cutoff, of 627 eV, are the defaults of the DFT code.", "The remaining notes are on the crystal's structure and ground state.", "The magnetic order is undecided, since the lowest states are too close to rank with confidence."]}, "run_times": {"this_property": ["r²SCAN single point (8 atoms, 256 k-points, spin-polarised): 26 s on 4 vCPUs (Intel Xeon).", "NumPy and SciPy, dipolar sum over the spin density: 4 s on 4 vCPUs (Intel Xeon).", "r²SCAN single point with force-theorem magnetic anisotropy, continued from the converged state (8 atoms, 256 k-points, 2,048-point k-mesh for the non-self-consistent bands, spin-polarised): 3.4 min on 4 vCPUs (Intel Xeon).", "Together these used 16 vCPU-minutes."]}}